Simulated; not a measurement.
{"formula": "Ta2CrMn8Al", "space_group": "Cm", "property": "electric field gradients and quadrupole couplings", "method": {"name": "r²SCAN", "program": "dft", "known_error": "In our tests on 74 crystals, none a known magnet or with a U, 83 quadrupole couplings lay typically 10% from the measured ones, but small ones can be far off, and in four salts with nearly degenerate d orbitals Fe's Mössbauer splittings were mostly 1.6 to 3 times too large."}, "notes": ["The gradients are for atoms at rest. Vzz is the tensor's principal value of largest size. A coupling is the size of eQVzz/h, for the isotope's tabulated quadrupole moment Q (Stone, IAEA, INDC(NDS)-0833, 2021). A site's number counts its element's sites in the structure's order.", "Spin–orbit coupling is left out, which can move the gradients at and beside Ta. In our tests it moved some heavy elements' by next to nothing, and Bi's in Bi₂Se₃ by over half.", "The gradients are those of the magnetic state, whose order, uneven filling of the orbitals or slight distortion can give a site a gradient or an asymmetry that the structure's symmetry forbids. Where it makes a site's atoms differ, the largest is given. An NQR line leaves out the hyperfine field of that order, which would split it.", "The remaining notes are on the crystal's structure and ground state.", "r²SCAN puts the magnetic metals Cr, Fe and Co too low in energy beside many of their compounds, so one that has been made can seem unstable, most of all where that element is among its competing phases.", "r²SCAN can give a metal moments that are too large, or that the real one lacks, and can choose the wrong order."], "caution": "Some of these results are doubtful; see the notes after them.", "structure": {"cell": {"a": 8.55, "b": 4.994, "c": 7.867, "beta": 90.43}, "sites": [["Ta", "2a", 0, 0, 0], ["Ta", "2a", 0.0156, 0, 0.3525], ["Cr", "2a", 0.3163, 0, 0.8647], ["Mn", "2a", 0.4974, 0, 0.1803], ["Mn", "2a", 0.6626, 0, 0.9284], ["Mn", "2a", 0.6787, 0, 0.4295], ["Mn", "2a", 0.8494, 0, 0.6883], ["Mn", "4b", 0.0819, 0.2476, 0.6724], ["Mn", "4b", 0.2594, 0.2483, 0.1772], ["Al", "2a", 0.3372, 0, 0.4934]], "relaxed_in": "r²SCAN", "starting_structure": "a calculated one, made by putting other elements into a structure from the Materials Project or the Crystallography Open Database and relaxing it with the learned potential PET-OMat"}, "values": {"sites": {"Ta1": {"Vzz_1e21_V_per_m2": -12.2, "asymmetry": 0.59, "isotope": "181Ta", "quadrupole_coupling_size_MHz": 932, "highest_NQR_line_MHz": 192}, "Ta2": {"Vzz_1e21_V_per_m2": -15.1, "asymmetry": 0.37, "isotope": "181Ta", "quadrupole_coupling_size_MHz": 1156, "highest_NQR_line_MHz": 244}, "Cr": {"Vzz_1e21_V_per_m2": 1.48, "asymmetry": 0.26, "isotope": "53Cr", "quadrupole_coupling_size_MHz": 5.36, "highest_NQR_line_MHz": 2.71}, "Mn1": {"Vzz_1e21_V_per_m2": 3.68, "asymmetry": 0.15, "isotope": "55Mn", "quadrupole_coupling_size_MHz": 29.4, "highest_NQR_line_MHz": 8.77}, "Mn2": {"Vzz_1e21_V_per_m2": -3.04, "asymmetry": 0.24, "isotope": "55Mn", "quadrupole_coupling_size_MHz": 24.2, "highest_NQR_line_MHz": 7.19}, "Mn3": {"Vzz_1e21_V_per_m2": -4.3, "asymmetry": 0.14, "isotope": "55Mn", "quadrupole_coupling_size_MHz": 34.3, "highest_NQR_line_MHz": 10.3}, "Mn4": {"Vzz_1e21_V_per_m2": 5.19, "asymmetry": 0.52, "isotope": "55Mn", "quadrupole_coupling_size_MHz": 41.4, "highest_NQR_line_MHz": 11.9}, "Mn5": {"Vzz_1e21_V_per_m2": 3.09, "asymmetry": 0.92, "isotope": "55Mn", "quadrupole_coupling_size_MHz": 24.7, "highest_NQR_line_MHz": 6.6}, "Mn6": {"Vzz_1e21_V_per_m2": 3.06, "asymmetry": 0.5, "isotope": "55Mn", "quadrupole_coupling_size_MHz": 24.4, "highest_NQR_line_MHz": 7.01}, "Al": {"Vzz_1e21_V_per_m2": -0.83, "asymmetry": 0.23, "Vzz_axis": "at 32° to its shortest bond (to Mn)", "isotope": "27Al", "quadrupole_coupling_size_MHz": 2.94, "highest_NQR_line_MHz": 0.873}}}, "ground_state": {"method": "r²SCAN", "program": "dft", "energy_above_hull_meV_per_atom": 103, "magnetic_order": "antiferromagnetic"}, "notes_on_the_results": {"notes": ["By Löwdin's projections, Al's p orbital along the axis of Vzz holds 0.98 electrons, and the two across it 0.93 each on average. These counts move charge from anions to cations, so they compare only between sites with like neighbours, and to about 0.03 electron. In our tests an imbalance of under 0.2 electron followed the gradient poorly.", "At Ta1, Ta2, Cr, Mn1, Mn2, Mn3, Mn4, Mn5 and Mn6, a coarser mesh of k-points may change the gradient by up to a quarter, or by 0.04 × 10²¹ V/m² where it is small.", "Where the asymmetry is near 1, Vzz's sign and axis say little.", "The remaining notes are on the crystal's structure and ground state.", "The crystal's relaxation began in space group P3m1 with 12 atoms in the primitive cell, and didn't keep that symmetry."]}, "run_times": {"this_property": ["r²SCAN single point with electric field gradients, 2 runs (24 atoms, spin-polarised): 90 s (280 k-points) and 6.5 min (540 k-points) on 16 vCPUs (AMD EPYC).", "r²SCAN single point (24 atoms, 280 k-points, spin-polarised): 4.0 min on 16 vCPUs (AMD EPYC).", "Together these used 3.2 vCPU-hours."]}}